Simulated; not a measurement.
{"formula": "Rb2TiCl6", "space_group": "Fm-3m", "property": "electric field gradients and quadrupole couplings", "method": {"name": "r²SCAN+rVV10", "program": "dft", "known_error": "In our tests on 74 crystals, 83 quadrupole couplings of various elements lay typically 10% from the measured ones, and within 25% four times in five, though small ones can be far off."}, "notes": ["The gradients are for atoms at rest. Vzz is the tensor's principal value of largest size. A coupling is the size of eQVzz/h, for the isotope's tabulated quadrupole moment Q (Stone, IAEA, INDC(NDS)-0833, 2021).", "The remaining notes are on the crystal's structure and ground state.", "The gap of a halide in r²SCAN+rVV10 is typically 25 to 35% too narrow, by our tests."], "values": {"sites": {"Rb": {"Vzz_1e21_V_per_m2": 0.0}, "Ti": {"Vzz_1e21_V_per_m2": 0.0}, "Cl": {"Vzz_1e21_V_per_m2": 7.47, "asymmetry": 0.0, "Vzz_axis": "along ⟨100⟩ (towards a neighbouring Ti)", "isotope": "35Cl", "quadrupole_coupling_size_MHz": 14.8, "highest_NQR_line_MHz": 7.38}}}, "structure": {"cell": {"a": 9.847}, "sites": [["Rb", "8c", 0.25, 0.25, 0.25], ["Ti", "4a", 0, 0, 0], ["Cl", "24e", 0.2384, 0, 0]], "relaxed_in": "r²SCAN+rVV10", "starting_structure": "a measured one from the Crystallography Open Database"}, "ground_state": {"method": "r²SCAN+rVV10", "program": "dft", "energy_above_hull_meV_per_atom": 0, "magnetic_order": "none"}, "notes_on_the_results": {"notes": ["Among the atoms of Cl, Vzz lies along 3 different directions.", "By Löwdin's projections, Cl's p orbital along the axis of Vzz holds 1.73 electrons, and the two across it 1.88 each on average. These counts move charge from anions to cations, so they compare only between sites with like neighbours, and to about 0.03 electron. In our tests an imbalance of under 0.2 electron followed the gradient poorly."]}, "run_times": {"this_property": ["r²SCAN+rVV10 single point with electric field gradients (9 atoms, 6×6×6 k-mesh): 8 s on 4 vCPUs (AMD EPYC).", "r²SCAN+rVV10 single point (9 atoms, 6×6×6 k-mesh): 10 s on 4 vCPUs (AMD EPYC).", "Together these used 72 vCPU-seconds."]}}